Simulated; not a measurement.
{"formula": "YZnPS", "space_group": "R-3m", "property": "effective masses", "method": {"name": "r²SCAN+rVV10 without spin–orbit coupling or phonons, as the bare bands' conductivity masses, averaged over each edge's carriers at 300 K", "program": "The DFT code and BoltzTraP2 26.3.1", "known_error": "In our tests against HSE06 with spin–orbit coupling, r²SCAN's mean masses were 8% off for the electrons of 12 semiconductors and 13% off for the holes of nine, which were mostly too light."}, "notes": ["A carrier's mass is the harmonic mean over directions.", "The distance to the next band is the least at one k-point, among the states within 0.1 eV of the edge.", "Spin–orbit coupling splits a degenerate valence top, and can make the holes' density-of-states mass lighter.", "Coordinates of k are in the reciprocal axes of the conventional cell.", "The remaining notes are on the crystal's structure and ground state.", "The gap in r²SCAN+rVV10 is typically 20 to 30% too narrow, by our tests."], "values": {"electron_mass_mₑ": 0.38, "electron_masses_by_direction_mₑ": {"in the ab plane": 0.29, "along c": 0.97}, "electron_density_of_states_mass_mₑ": 1.3, "effective_density_of_conduction_states_at_300_K_per_cm3": 3.8e+19, "conduction_bottom_at": "zone-boundary point k = (0, 0.5, 1)", "distance_to_the_next_conduction_band_eV": 0.61, "hole_mass_mₑ": 0.69, "hole_masses_by_direction_mₑ": {"in the ab plane": 0.56, "along c": 1.2}, "hole_density_of_states_mass_mₑ": 1.8, "effective_density_of_valence_states_at_300_K_per_cm3": 6.2e+19, "valence_top_at": "Γ", "distance_to_the_next_valence_band_eV": 0.0}, "structure": {"cell": {"a": 4.016, "c": 37.388}, "sites": [["Y", "6c", 0, 0, 0.0941], ["Zn", "6c", 0, 0, 0.3092], ["P", "6c", 0, 0, 0.3761], ["S", "6c", 0, 0, 0.2069]], "relaxed_in": "r²SCAN+rVV10", "starting_structure": "a calculated one from the Alexandria database"}, "ground_state": {"method": "r²SCAN+rVV10", "program": "dft", "energy_above_hull_meV_per_atom": 80, "magnetic_order": "none"}, "notes_on_the_results": {"notes": ["Two bands meet at the valence top, to within 5 meV."]}, "run_times": {"this_property": ["r²SCAN+rVV10 single point with band energies, 2 runs (8 atoms, 64 k-points): 6 s (bands at 1 k-point) and 10 s (bands at 48 k-points) on 4 vCPUs (AMD EPYC).", "r²SCAN+rVV10 single point with band energies, 5 runs (8 atoms, 64 k-points): from 9 s (bands at 180 k-points) to 13 s (bands at 320 k-points) on 16 vCPUs (AMD EPYC), summing to 55 s.", "BoltzTraP2, band interpolation and Boltzmann transport (8 atoms, 4 bands, 703 irreducible k-points): 41 s on 4 vCPUs (AMD EPYC).", "Together these used 18 vCPU-minutes."]}}